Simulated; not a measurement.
{"material": "β-AlIn₀.₂₅Ga₀.₇₅O₃/β-Al₀.₂₅Ga₁.₇₅O₃ on β-Al₀.₂₅Ga₁.₇₅O₃(001)", "family": "junctions of β-Ga₂O₃'s alloys", "design": {"substrate": "beta-Al0.25Ga1.75O3", "face": "001", "first": "beta-AlIn0.25Ga0.75O3", "second": "beta-Al0.25Ga1.75O3"}, "junction": "β-AlIn₀.₂₅Ga₀.₇₅O₃/β-Al₀.₂₅Ga₁.₇₅O₃ on β-Al₀.₂₅Ga₁.₇₅O₃(001)", "structure": "β-gallia", "substrate": "β-Al₀.₂₅Ga₁.₇₅O₃", "face": "(001)", "method": {"program": "dft", "version": "0.2.0 for most permittivities and relaxations of superlattices", "settings": "PAW at 520 eV. Each layer is relaxed in r²SCAN as a strained bulk crystal. Its band edges are those of a dielectric-dependent hybrid, which is PBE0 with its share of exact exchange set once to the inverse of the layer's electronic permittivity in r²SCAN. r²SCAN adds the shifts from a finer k-mesh and from spin–orbit coupling. The potentials at the atoms of an r²SCAN superlattice line up the two layers, whose middles are held while the interfaces relax, and the barriers are the mean of its two interfaces'."}, "check_against_measurements": {"summary": "The barrier for electrons was compared with 10 measured junctions of β-(Al,Ga)₂O₃ on β-Ga₂O₃ (Bhuiyan et al., 2020, 2021 and 2023; Wakabayashi et al., 2018), each a valence offset from photoemission plus measured gaps, with up to 52% Al, which was rounded to eighths. Its mean error was 0.07 eV in a value and 0.12 eV in a change between two junctions, but nine of the ten come from one laboratory and are uncertain by 0.15 to 0.2 eV, and four are on (100), which isn't offered here since its calculated value depends by up to 0.2 eV on where the alloy's cell is cut. The barrier for holes, on which the type of alignment rests, failed its check, and the face's effect, alloys with In or more Al, other substrates and the gaps are unchecked.", "properties": {"barrier for electrons": {"bar": "met", "least_change_taken_as_resolved": "0.2 eV"}}, "failed": {"barrier for holes": "an error in a change of 0.133 eV, against a bar of 0.06 and 0.125 for predicting no change"}}, "warnings": "An alloy is one small ordered cell, the interfaces are undoped, and the atoms don't vibrate. Whether a layer could be grown, or would relax its strain, separate or take another structure, is untested.", "definitions": "The barrier for electrons is the second layer's conduction edge less the first's, and that for holes is the first's valence edge less the second's. Of the four methods, the last is the result, and the only one that the check against measurements speaks of. The substrate only sets the lattice in the plane. Strain is positive under tension, against a lattice that in an alloy is interpolated linearly between calculated ones.", "barriers_from_the_first_layer_into_the_second_eV": {"r²SCAN": {"electrons": -0.293, "holes": 0.029}, "HSE06": {"electrons": -0.237, "holes": 0.006}, "dielectric-dependent hybrid": {"electrons": -0.313, "holes": -0.143}, "that hybrid with spin–orbit coupling": {"electrons": -0.313, "holes": -0.143}}, "calculated_alignment": "straddling (type I)", "layers": [{"material": "β-AlIn₀.₂₅Ga₀.₇₅O₃", "is_an_ordered_model_of_an_alloy": true, "strains_along_the_cell_vectors_in_the_plane_percent": [-0.12, 0.07], "principal_strains_in_the_plane_percent": [-0.12, 0.07], "strain_along_the_growth_percent": 0.3, "mean_bonds_A": {"In–O": 2.13, "Al–O": 1.952, "Ga–O in tetrahedra": 1.84, "Al–O in tetrahedra": 1.796}, "electronic_permittivity_r2scan": 3.4, "share_of_exact_exchange": 0.294, "orbitals_of_the_edges_r2scan": {"valence": {"O 2p": 0.98, "Al 3p": 0.007}, "conduction": {"O 2s": 0.286, "O 2p": 0.091, "In 5s": 0.165, "Al 3s": 0.138, "Al 3p": 0.008, "Ga 4s": 0.297, "Ga 4p": 0.012}}, "gap_eV": {"r²SCAN": 3.463, "HSE06": 4.569, "dielectric-dependent hybrid": 5.752, "that hybrid with spin–orbit coupling": 5.753}, "structure_before_relaxing_A": {"symbols": ["O", "O", "O", "O", "O", "O", "O", "O", "O", "O", "O", "O", "In", "Al", "Al", "Al", "Ga", "Ga", "Al", "Ga"], "cell": [[12.198, 0.0, 0.0], [0.0, 3.023, 0.0], [-1.340928, 0.0, 5.609948]], "positions": [[1.865168, 0.0, 0.617094], [7.964168, 1.5115, 0.617094], [5.705589, 0.0, 1.441757], [11.804589, 1.5115, 1.441757], [9.50176, 0.0, 2.451547], [3.40276, 1.5115, 2.451547], [1.355311, 0.0, 3.158401], [7.454311, 1.5115, 3.158401], [5.151482, 0.0, 4.168192], [-0.947518, 1.5115, 4.168192], [8.991904, 0.0, 4.992854], [2.892904, 1.5115, 4.992854], [7.629629, 0.0, 1.761524], [1.530629, 1.5115, 1.761524], [3.227443, 0.0, 3.848425], [9.326443, 1.5115, 3.848425], [10.82529, 0.0, 1.150039], [4.72629, 1.5115, 1.150039], [0.031782, 0.0, 4.459909], [6.130782, 1.5115, 4.459909]]}, "structure_after_relaxing_A": {"symbols": ["O", "O", "O", "O", "O", "O", "O", "O", "O", "O", "O", "O", "In", "Al", "Al", "Al", "Ga", "Ga", "Al", "Ga"], "cell": [[12.198, 0.0, 0.0], [0.0, 3.023, 0.0], [-1.361532, 0.0, 5.625634]], "positions": [[1.812974, 0.0, 0.63181], [8.040519, 1.5115, 0.453968], [5.521275, -0.0, 1.359907], [11.889379, 1.5115, 1.499285], [9.651557, 0.0, 2.59643], [3.269105, 1.5115, 2.435978], [1.312519, 0.0, 3.191321], [7.537179, 1.5115, 3.335174], [5.00087, -0.0, 4.084253], [-0.859093, 1.5115, 4.256646], [9.174891, 0.0, 5.037391], [2.835004, 1.5115, 4.88693], [7.599448, 0.0, 1.797695], [1.488753, 1.5115, 1.783138], [3.131353, -0.0, 3.782284], [9.472008, 1.5115, 3.949871], [10.900544, 0.0, 1.206165], [4.526891, 1.5115, 1.056042], [0.048652, 0.0, 4.510464], [6.01085, 1.5115, 4.401589]]}}, {"material": "β-Al₀.₂₅Ga₁.₇₅O₃", "is_an_ordered_model_of_an_alloy": true, "strains_along_the_cell_vectors_in_the_plane_percent": [0.0, 0.0], "principal_strains_in_the_plane_percent": [0.0, 0.0], "strain_along_the_growth_percent": -0.02, "mean_bonds_A": {"Al–O": 1.944, "Ga–O": 1.994, "Ga–O in tetrahedra": 1.844}, "electronic_permittivity_r2scan": 3.66, "share_of_exact_exchange": 0.273, "orbitals_of_the_edges_r2scan": {"valence": {"O 2p": 0.985, "Ga 4p": 0.006, "Ga 3d": 0.006}, "conduction": {"O 2s": 0.314, "O 2p": 0.026, "Al 3s": 0.04, "Ga 4s": 0.607, "Ga 4p": 0.013}}, "gap_eV": {"r²SCAN": 3.199, "HSE06": 4.338, "dielectric-dependent hybrid": 5.296, "that hybrid with spin–orbit coupling": 5.297}, "structure_before_relaxing_A": {"symbols": ["O", "O", "O", "O", "O", "O", "O", "O", "O", "O", "O", "O", "Al", "Ga", "Ga", "Ga", "Ga", "Ga", "Ga", "Ga"], "cell": [[12.198, 0.0, 0.0], [0.0, 3.023, 0.0], [-1.383838, 0.0, 5.617047]], "positions": [[1.860448, 0.0, 0.617875], [7.959448, 1.5115, 0.617875], [5.694562, 0.0, 1.443581], [11.793562, 1.5115, 1.443581], [9.483009, 0.0, 2.45465], [3.384009, 1.5115, 2.45465], [1.331153, 0.0, 3.162398], [7.430153, 1.5115, 3.162398], [5.1196, 0.0, 4.173466], [-0.9794, 1.5115, 4.173466], [8.953714, 0.0, 4.999172], [2.854714, 1.5115, 4.999172], [7.616155, 0.0, 1.763753], [1.517155, 1.5115, 1.763753], [3.198007, 0.0, 3.853294], [9.297007, 1.5115, 3.853294], [10.816493, 0.0, 1.151495], [4.717493, 1.5115, 1.151495], [-0.002331, 0.0, 4.465552], [6.096669, 1.5115, 4.465552]]}, "structure_after_relaxing_A": {"symbols": ["O", "O", "O", "O", "O", "O", "O", "O", "O", "O", "O", "O", "Al", "Ga", "Ga", "Ga", "Ga", "Ga", "Ga", "Ga"], "cell": [[12.198, 0.0, 0.0], [0.0, 3.023, 0.0], [-1.392654, 0.0, 5.615972]], "positions": [[1.8468, -0.0, 0.60522], [7.918745, 1.5115, 0.66678], [5.764301, 0.0, 1.457642], [11.782381, 1.5115, 1.432715], [9.418602, -0.0, 2.414952], [3.397301, 1.5115, 2.453494], [1.335237, 0.0, 3.164698], [7.413583, 1.5115, 3.123184], [5.131485, 0.0, 4.188862], [-1.013173, 1.5115, 4.158635], [8.913346, -0.0, 4.986986], [2.871451, 1.5115, 5.023259], [7.596848, -0.0, 1.773062], [1.50402, 1.5115, 1.763857], [3.229262, 0.0, 3.862202], [9.281853, 1.5115, 3.82525], [10.782343, -0.0, 1.141464], [4.758623, 1.5115, 1.17413], [-0.010473, -0.0, 4.452689], [6.130927, 1.5115, 4.490641]]}}], "superlattice": {"thicknesses_A": {"β-Al₀.₂₅Ga₁.₇₅O₃": 14.0, "β-AlIn₀.₂₅Ga₀.₇₅O₃": 14.1}, "atoms_held": [1, 4, 7, 10, 13, 16, 19, 21, 23, 25, 26, 28, 31, 34, 37, 39, 41, 44, 46, 48, 51, 53, 54, 56, 58, 60, 63, 66, 69, 72, 75, 78, 80, 82, 85, 88, 91, 93, 95, 98], "structure_before_relaxing_A": {"symbols": ["O", "O", "O", "O", "O", "O", "O", "O", "O", "O", "O", "O", "O", "O", "O", "O", "O", "O", "O", "O", "O", "O", "O", "O", "O", "O", "O", "O", "O", "O", "Al", "Al", "Al", "Ga", "Ga", "Ga", "Ga", "Ga", "Ga", "Ga", "Ga", "Ga", "Ga", "Ga", "Ga", "Ga", "Ga", "Ga", "Ga", "Ga", "O", "O", "O", "O", "O", "O", "O", "O", "O", "O", "O", "O", "O", "O", "O", "O", "O", "O", "O", "O", "O", "O", "O", "O", "O", "O", "O", "O", "O", "O", "In", "In", "Al", "Al", "Al", "Al", "Al", "Al", "Al", "Al", "Ga", "Ga", "Ga", "Ga", "Al", "Al", "Al", "Ga", "Ga", "Ga"], "cell": [[12.198, 0.0, 0.0], [0.0, 3.023, 0.0], [5.312535, 0.0, 28.104015]], "positions": [[1.8468, 0.0, 0.60522], [12.652146, 0.0, 6.221192], [11.259492, 0.0, 11.837164], [7.918745, 1.5115, 0.66678], [6.526091, 1.5115, 6.282752], [5.133437, 1.5115, 11.898724], [5.764301, 0.0, 1.457642], [4.371647, 0.0, 7.073614], [2.978993, 0.0, 12.689586], [11.782381, 1.5115, 1.432715], [10.389727, 1.5115, 7.048687], [8.997073, 1.5115, 12.664659], [9.418602, 0.0, 2.414952], [8.025948, 0.0, 8.030924], [6.633294, 0.0, 13.646896], [3.397301, 1.5115, 2.453494], [2.004647, 1.5115, 8.069466], [12.809993, 1.5115, 13.685438], [1.335237, 0.0, 3.164698], [12.140583, 0.0, 8.78067], [7.413583, 1.5115, 3.123184], [6.020929, 1.5115, 8.739156], [5.131485, 0.0, 4.188862], [3.738831, 0.0, 9.804834], [11.184827, 1.5115, 4.158635], [9.792173, 1.5115, 9.774607], [8.913346, 0.0, 4.986986], [7.520692, 0.0, 10.602958], [2.871451, 1.5115, 5.023259], [13.676797, 1.5115, 10.639231], [7.596848, 0.0, 1.773062], [6.204194, 0.0, 7.389034], [4.81154, 0.0, 13.005006], [1.50402, 1.5115, 1.763857], [12.309366, 1.5115, 7.379829], [10.916712, 1.5115, 12.995801], [3.229262, 0.0, 3.862202], [1.836608, 0.0, 9.478174], [9.281853, 1.5115, 3.82525], [7.889199, 1.5115, 9.441222], [10.782343, 0.0, 1.141464], [9.389689, 0.0, 6.757436], [7.997035, 0.0, 12.373408], [4.758623, 1.5115, 1.17413], [3.365969, 1.5115, 6.790102], [14.171315, 1.5115, 12.406074], [12.187527, 0.0, 4.452689], [10.794873, 0.0, 10.068661], [6.130927, 1.5115, 4.490641], [4.738273, 1.5115, 10.106613], [9.848573, 0.0, 17.484557], [8.487041, 0.0, 23.110191], [3.878118, 1.5115, 17.306715], [14.714586, 1.5115, 22.932349], [13.556874, 0.0, 18.212654], [12.195342, 0.0, 23.838288], [7.726978, 1.5115, 18.352032], [6.365446, 1.5115, 23.977666], [5.489156, 0.0, 19.449177], [16.325624, 0.0, 25.074811], [11.304704, 1.5115, 19.288725], [9.943172, 1.5115, 24.914359], [10.70965, 0.0, 14.418434], [9.348118, 0.0, 20.044068], [7.986586, 0.0, 25.669702], [4.73631, 1.5115, 14.562287], [15.572778, 1.5115, 20.187921], [14.211246, 1.5115, 25.813555], [14.398001, 0.0, 15.311366], [13.036469, 0.0, 20.937], [11.674937, 0.0, 26.562634], [8.538038, 1.5115, 15.483759], [7.176506, 1.5115, 21.109393], [5.814974, 1.5115, 26.735027], [6.374022, 0.0, 16.264504], [5.01249, 0.0, 21.890138], [15.848958, 0.0, 27.515772], [12.232135, 1.5115, 16.114043], [10.870603, 1.5115, 21.739677], [9.509071, 1.5115, 27.365311], [15.635047, 0.0, 18.650442], [14.273515, 0.0, 24.276076], [9.524352, 1.5115, 18.635885], [8.16282, 1.5115, 24.261519], [12.528484, 0.0, 15.009397], [11.166952, 0.0, 20.635031], [9.80542, 0.0, 26.260665], [6.671139, 1.5115, 15.176984], [5.309607, 1.5115, 20.802618], [16.146075, 1.5115, 26.428252], [6.738143, 0.0, 18.058912], [5.376611, 0.0, 23.684546], [12.56249, 1.5115, 17.908789], [11.200958, 1.5115, 23.534423], [9.445783, 0.0, 15.737577], [8.084251, 0.0, 21.363211], [6.722719, 0.0, 26.988845], [3.209981, 1.5115, 15.628702], [14.046449, 1.5115, 21.254336], [12.684917, 1.5115, 26.87997]]}, "structure_after_relaxing_A": {"symbols": ["O", "O", "O", "O", "O", "O", "O", "O", "O", "O", "O", "O", "O", "O", "O", "O", "O", "O", "O", "O", "O", "O", "O", "O", "O", "O", "O", "O", "O", "O", "Al", "Al", "Al", "Ga", "Ga", "Ga", "Ga", "Ga", "Ga", "Ga", "Ga", "Ga", "Ga", "Ga", "Ga", "Ga", "Ga", "Ga", "Ga", "Ga", "O", "O", "O", "O", "O", "O", "O", "O", "O", "O", "O", "O", "O", "O", "O", "O", "O", "O", "O", "O", "O", "O", "O", "O", "O", "O", "O", "O", "O", "O", "In", "In", "Al", "Al", "Al", "Al", "Al", "Al", "Al", "Al", "Ga", "Ga", "Ga", "Ga", "Al", "Al", "Al", "Ga", "Ga", "Ga"], "cell": [[12.198, 0.0, 0.0], [0.0, 3.023, 0.0], [5.312535, 0.0, 28.104015]], "positions": [[1.82543, 0.0, 0.541281], [12.652146, 0.0, 6.221192], [11.237977, -0.0, 11.863414], [7.871047, 1.5115, 0.66016], [6.526091, 1.5115, 6.282752], [5.174967, 1.5115, 11.918429], [5.740955, 0.0, 1.424609], [4.371647, 0.0, 7.073614], [3.010131, -0.0, 12.721362], [11.794128, 1.5115, 1.49596], [10.389727, 1.5115, 7.048687], [8.988458, 1.5115, 12.668879], [9.405946, 0.0, 2.402926], [8.025948, 0.0, 8.030924], [6.688866, -0.0, 13.734529], [3.39317, 1.5115, 2.421022], [2.004647, 1.5115, 8.069466], [12.796407, 1.5115, 13.70093], [1.342115, 0.0, 3.160395], [12.140583, 0.0, 8.78067], [7.405679, 1.5115, 3.119057], [6.020929, 1.5115, 8.739156], [5.129673, 0.0, 4.180918], [3.738831, 0.0, 9.804834], [11.176862, 1.5115, 4.175622], [9.792173, 1.5115, 9.774607], [8.913346, 0.0, 4.986986], [7.519357, -0.0, 10.611574], [2.871451, 1.5115, 5.023259], [13.687929, 1.5115, 10.654389], [7.572381, -0.0, 1.776613], [6.204194, 0.0, 7.389034], [4.870926, -0.0, 13.044936], [1.516157, 1.5115, 1.726229], [12.309366, 1.5115, 7.379829], [10.889098, 1.5115, 13.029518], [3.221139, 0.0, 3.851503], [1.836608, 0.0, 9.478174], [9.280256, 1.5115, 3.822403], [7.889199, 1.5115, 9.441222], [10.811342, -0.0, 1.169375], [9.389689, 0.0, 6.757436], [7.990822, -0.0, 12.387051], [4.734196, 1.5115, 1.116594], [3.365969, 1.5115, 6.790102], [14.178381, 1.5115, 12.423605], [12.187527, 0.0, 4.452689], [10.795107, -0.0, 10.083484], [6.130927, 1.5115, 4.490641], [4.744654, 1.5115, 10.121346], [9.822102, 0.0, 17.469006], [8.487041, 0.0, 23.110191], [3.920008, 1.5115, 17.298338], [14.714586, 1.5115, 22.932349], [13.556874, 0.0, 18.212654], [12.190916, 0.0, 23.827279], [7.726978, 1.5115, 18.352032], [6.374669, 1.5115, 23.988133], [5.489156, 0.0, 19.449177], [16.308487, 0.0, 25.054596], [11.304704, 1.5115, 19.288725], [9.960741, 1.5115, 24.935708], [10.731145, -0.0, 14.465281], [9.348118, 0.0, 20.044068], [8.016052, -0.0, 25.686612], [4.723079, 1.5115, 14.39588], [15.572778, 1.5115, 20.187921], [14.200769, 1.5115, 25.846425], [14.446316, -0.0, 15.362229], [13.036469, 0.0, 20.937], [11.735388, 0.0, 26.589484], [8.488781, 1.5115, 15.421633], [7.176506, 1.5115, 21.109393], [5.783429, 1.5115, 26.699593], [6.339939, 0.0, 16.224652], [5.01249, 0.0, 21.890138], [15.801336, 0.0, 27.480781], [12.253127, 1.5115, 16.12561], [10.870603, 1.5115, 21.739677], [9.613814, 1.5115, 27.429113], [15.635047, 0.0, 18.650442], [14.248943, -0.0, 24.287123], [9.524352, 1.5115, 18.635885], [8.182971, 1.5115, 24.269966], [12.589453, -0.0, 15.042213], [11.166952, 0.0, 20.635031], [9.855155, -0.0, 26.305805], [6.591396, 1.5115, 15.112075], [5.309607, 1.5115, 20.802618], [16.116816, 1.5115, 26.399991], [6.726602, 0.0, 18.035094], [5.376611, 0.0, 23.684546], [12.570794, 1.5115, 17.915501], [11.200958, 1.5115, 23.534423], [9.402658, -0.0, 15.727858], [8.084251, 0.0, 21.363211], [6.697227, 0.0, 26.928323], [3.285171, 1.5115, 15.594563], [14.046449, 1.5115, 21.254336], [12.719083, 1.5115, 26.997521]]}}, "run_times": ["r²SCAN relaxation of a strained layer in the DFT code, 2 runs (20 atoms): 27 to 35 s each on 16 vCPUs (AMD EPYC).", "r²SCAN bands and permittivity of a strained layer in the DFT code, 2 runs (20 atoms): 81 to 87 s each on 16 vCPUs (AMD EPYC).", "r²SCAN, HSE06, dielectric-dependent hybrid and spin–orbit levels of a strained layer in the DFT code, 2 runs (20 atoms): 97 to 126 s each on 16 vCPUs (AMD EPYC, Intel Xeon).", "r²SCAN relaxation of the superlattice (100 atoms): 139 s on 16 vCPUs (Intel Xeon)."]}